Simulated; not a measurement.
{"formula": "CoIr2", "space_group": "Cmcm", "property": "magnetic moments under pressure", "method": {"name": "r²SCAN, from cells of slightly less and more volume with the shape and atoms relaxed, at 0 K", "program": "dft", "known_error": "In our tests of r²SCAN on three strongly magnetic metals, the net moment's fall with pressure was within 12% of the measured one in two of them, but three times too small in YFe₂, and in 29 crystals whose d ln m/d ln V was 1 or more, another meta-GGA found no magnetic order in half, and typically differed by a factor of two in the rest."}, "notes": ["The values leave out spin–orbit coupling.", "The remaining notes are on the crystal's structure and ground state.", "r²SCAN puts the magnetic metals Cr, Fe and Co too low in energy beside many of their compounds, so one that has been made can seem unstable, most of all where that element is among its competing phases.", "r²SCAN can give a metal moments that are too large, or that the real one lacks, and can choose the wrong order."], "structure": {"cell": {"a": 3.738, "b": 11.285, "c": 3.768}, "sites": [["Co", "4c", 0, 0.0782, 0.25], ["Ir", "4c", 0, 0.417, 0.25], ["Ir", "4c", 0, 0.7531, 0.25]], "relaxed_in": "r²SCAN", "starting_structure": "a calculated one from the Alexandria database"}, "values": {"log_moment_slope_with_log_volume": 1.35, "hydrostatic_bulk_modulus_GPa": 297}, "ground_state": {"method": "r²SCAN", "program": "dft", "energy_above_hull_meV_per_atom": 33, "magnetic_order": "antiferromagnetic"}, "notes_on_the_results": {"notes": ["With 2% less and more volume (steps of 0.02 in ln V), and the shape and atoms relaxed, in the same magnetic order, the pressure changes by +6.22 and −5.65 GPa, which is a bulk modulus of 297 GPa. Each 1% of volume changes a by 0.37%, b by 0.29% and c by 0.34%.", "The integral of the spin density's size, which is 0.76 μB per atom, changes by −2.85% when squeezed and by +2.55% when stretched, so d ln m/d ln V is 1.35."]}, "run_times": {"this_property": ["r²SCAN relaxation in a fixed cell, 7 runs (12 atoms, 560 k-points, spin-polarised): from 24 s (1 step) to 50 s (4 steps) on 16 vCPUs (AMD EPYC), summing to 4.4 min."]}}